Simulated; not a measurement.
{"formula": "As2TeSeI2", "space_group": "Pm", "property": "relaxed structure and formation energy", "method": {"name": "r²SCAN+rVV10", "program": "dft", "known_error": "On layered crystals in our tests, it missed measured formation enthalpies by 0.08 eV per atom and volumes by 1.9% on average. Its competing phases and elements may have used any of our builds. Put on one zero, their energies agreed within 0.13 meV per atom in nine of ten, but about one magnetic run in fifty ended in another state."}, "notes": ["A learned potential took the relaxation's first steps, and DFT finished it. No distortion of lower symmetry was looked for, except any that an order of spins or orbitals brings, so the crystal may be unstable against one.", "The values with spin–orbit coupling rest on a further run, with no atom moved. All the others leave it out.", "The hull is built from a list of measured and predicted phases of these elements, in the same method. Most of those were relaxed by a learned potential and then loosely by DFT, which in a few left the potential's cell as it was.", "A label such as As1 counts that element's sites, in the structure's order.", "Our list of phases has no other structure of this formula, so none was compared.", "The gap in r²SCAN+rVV10 is typically 20 to 30% too narrow, by our tests.", "With spin–orbit coupling a gap in r²SCAN+rVV10 is usually too narrow, so it needn't be nearer the real one than the gap without."], "structure": {"cell": {"a": 6.989, "b": 3.975, "c": 6.822, "beta": 91.26}, "sites": [["As", "1a", 0, 0, 0], ["As", "1b", 0.441, 0.5, 1.0039], ["Te", "1a", 0.3048, 0, 0.25], ["Se", "1b", 0.1421, 0.5, 0.7942], ["I", "1a", 0.6221, 0, 0.7273], ["I", "1b", 0.8211, 0.5, 0.2696]], "relaxed_in": "r²SCAN+rVV10", "before_relaxation": {"source": "a calculated one from the Open Quantum Materials Database", "space_group": "Pm", "cell": {"a": 7.019, "b": 4.013, "c": 7.427, "beta": 93.52}, "sites": [["As", "1a", 0, 0, 0], ["As", "1b", 0.4476, 0.5, 0.9975], ["Te", "1a", 0.3223, 0, 0.2256], ["Se", "1b", 0.1311, 0.5, 0.8099], ["I", "1a", 0.6133, 0, 0.74], ["I", "1b", 0.8292, 0.5, 0.251]]}}, "values": {"formation_energy_eV_per_atom": -0.145, "energy_above_hull_meV_per_atom": 10, "cohesive_energy_eV_per_atom": 2.52, "band_gap_eV": 1.18, "gap_is_direct": false, "least_direct_gap_eV": 1.21, "density_g_per_cm3": 5.35, "volume_Å3_per_atom": 31.58, "magnetic_order": "none", "formation_energy_with_spin_orbit_eV_per_atom": -0.139, "band_gap_with_spin_orbit_eV": 1.0, "least_direct_gap_with_spin_orbit_eV": 1.1, "dimensions_of_bonding": 2, "is_polar": true, "nearest_neighbours_Å": {"As–Se": 2.51, "As–Te": 2.7, "As–I": 3.0}, "neighbours": {"As1": "2 Se at 2.64 Å, 1 Te at 2.70 Å and 3 I (2 at 3.00 and 1 at 3.20 Å)", "As2": "1 Se at 2.51 Å, 2 Te at 2.78 Å and 3 I (2 at 3.04 and 1 at 3.18 Å)", "Te": "3 As (1 at 2.70 and 2 at 2.78 Å)", "Se": "3 As (1 at 2.51 and 2 at 2.64 Å)", "I1": "3 As (2 at 3.04 and 1 at 3.20 Å)", "I2": "3 As (2 at 3.00 and 1 at 3.18 Å)"}, "lowest_mixture_of_other_formulas": [{"formula": "AsSeI", "space_group": "P2_1/c", "share_of_atoms": 0.5, "formation_energy_eV_per_atom": -0.185, "structure_is_from": "the Materials Project"}, {"formula": "AsTeI", "space_group": "C2/m", "share_of_atoms": 0.5, "formation_energy_eV_per_atom": -0.124, "structure_is_by_analogy": true}], "energy_above_that_mixture_meV_per_atom": 10}, "notes_on_the_results": {"notes": ["Through its 2 Se and 3 I, As1 shares edges with 4 As, and corners with 2 As (As–Se–As 91°). Through its 1 Se and 3 I, As2 shares edges with 2 As, and corners with 4 As (As–Se/I–As 82 to 91°). That count leaves out Te.", "The strongest bonds, judged by their lengths, form layers, and the shortest contact between those is Te–I at 3.90 Å.", "The formation energy is relative to grey As, trigonal Te, trigonal Se and solid I₂.", "No moments survive from a start with parallel spins.", "The band gap is indirect, from a point near k = (0.34, 0.11, 0.04) to a point near k = (0.35, 0, −0.11). At their nearest, the two edges' k-points lie 0.23 Å⁻¹ apart. The least direct gap lies at a point near k = (0.36, 0, −0.1). Here k is in the reciprocal axes of the conventional cell."]}, "run_times": {"relaxation_and_ground_state": ["The learned potential PET-MAD, first guess at the structure, which DFT may not use (6 atoms): 9 s on 4 vCPUs (AMD EPYC).", "r²SCAN+rVV10 single point, 2 runs (6 atoms): 10 s (36 k-points) and 27 s (48 k-points, spin-polarised) on 4 vCPUs (Intel Xeon).", "r²SCAN+rVV10 relaxation (6 atoms, 48 k-points, 8 steps): 35 s on 4 vCPUs (Intel Xeon).", "r²SCAN+rVV10 relaxation (6 atoms, 192 k-points, 7 steps): 15 s on 16 vCPUs (AMD EPYC).", "r²SCAN+rVV10 single point with band energies, 4 runs (6 atoms, 48 k-points): from 17 s (bands at 55 k-points) to 41 s (bands at 60 k-points) on 4 vCPUs (Intel Xeon), summing to 1.9 min.", "r²SCAN+rVV10+SOC single point with band energies, 2 runs (6 atoms, 36 k-points): 9 s (bands at 16 k-points) and 14 s (with a search for the band edges over many further k-points) on 16 vCPUs (AMD EPYC).", "Together these used 23 vCPU-minutes."]}}